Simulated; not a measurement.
{"formula": "Rb2CuAsCl6", "space_group": "Fm-3m", "property": "effective masses", "method": {"name": "r²SCAN+rVV10 without spin–orbit coupling or phonons, as the bare bands' conductivity masses, averaged over each edge's carriers at 300 K", "program": "The DFT code and BoltzTraP2 26.3.1"}, "notes": ["The distance to the next band is the least at one k-point, among the states within 0.1 eV of the edge.", "The remaining notes are on the crystal's structure and ground state.", "r²SCAN binds monovalent Cu in halides too weakly against divalent Cu and the metal, by 0.3 to 0.5 eV for each Cu atom in our tests against measurement. So it makes the real CuCl, CuBr and CuI unstable, and halides with less Cu too stable.", "r²SCAN+rVV10 puts Cu's and Ag's filled d levels too high, so such a compound's gap is typically 1 to 2 eV too narrow, and can close."], "caution": "Some of these results are doubtful; see the notes after them.", "structure": {"cell": {"a": 9.939}, "sites": [["Rb", "8c", 0.25, 0.25, 0.25], ["As", "4a", 0, 0, 0], ["Cu", "4b", 0.5, 0.5, 0.5], ["Cl", "24e", 0.2525, 0, 0]], "relaxed_in": "r²SCAN+rVV10", "starting_structure": "a guess, made by putting other elements into a known structure and scaling its cell"}, "values": {"electron_mass_mₑ": 0.36, "electron_density_of_states_mass_mₑ": 0.9, "effective_density_of_conduction_states_at_300_K_per_cm3": 2.1e+19, "conduction_bottom_at": "L", "distance_to_the_next_conduction_band_eV": 2.19, "hole_mass_mₑ": 0.42, "hole_density_of_states_mass_mₑ": 1.1, "effective_density_of_valence_states_at_300_K_per_cm3": 3.1e+19, "valence_top_at": "X", "distance_to_the_next_valence_band_eV": 0.47}, "ground_state": {"method": "r²SCAN+rVV10", "program": "dft", "energy_above_hull_meV_per_atom": 18, "magnetic_order": "none"}, "notes_on_the_results": {"notes": ["The gap of these bands, 0.63 eV, is well under HSE06's with spin–orbit coupling, 1.45, so their edges may be other states than the real ones, or have other shapes."], "on_the_method": {"known_error": "These bands' gap is far from HSE06's, which our tests don't cover, and a light band's mass can then be off by a factor of two or more."}}, "run_times": {"this_property": ["r²SCAN+rVV10 single point with band energies (10 atoms, 5×5×5 k-mesh, bands at 16 k-points): 8 s on 4 vCPUs (Intel Xeon).", "r²SCAN+rVV10 single point with band energies, 5 runs (10 atoms, 5×5×5 k-mesh): from 10 s (bands at 92 k-points) to 19 s (bands at 320 k-points) on 16 vCPUs (Intel Xeon), summing to 70 s.", "BoltzTraP2, band interpolation and Boltzmann transport (10 atoms, 2 bands, 434 irreducible k-points): 10 s on 4 vCPUs (AMD EPYC).", "Together these used 20 vCPU-minutes."]}}